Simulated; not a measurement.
{"formula": "CdGeP2", "space_group": "I-42d", "property": "point defect", "of": {"defect": "interstitial P"}, "method": {"name": "r²SCAN supercell at one k-point, searched from several starting structures in PBEsol, corrected for its size, and set against HSE06's band edges", "program": "VASP 6.6.1, with our DFT code for the band edges and the permittivity, and pydefect 0.10.1 for the correction", "known_error": "This sort of defect wasn't checked systematically, but donors' levels deeper than 0.1 eV were 0.4 eV from measured ones on average, and anion vacancies' 0.6 eV; formation energies were 0.5 eV off for Schottky and Frenkel pairs, nearly all in halides, and a like calculation of neutral oxygen vacancies was 0.8 eV off."}, "notes": ["The remaining notes are on the crystal's structure and ground state.", "The gap in r²SCAN is typically 20 to 30% too narrow, by our tests."], "caution": "Some of these results are doubtful; see the notes after them.", "structure": {"cell": {"a": 5.76, "c": 10.828}, "sites": [["Cd", "4a", 0, 0, 0], ["Ge", "4b", 0, 0, 0.5], ["P", "8d", 0.2834, 0.25, 0.125]], "relaxed_in": "r²SCAN", "starting_structure": "a measured one from the Crystallography Open Database"}, "values": {"host_band_gap_eV": 1.67, "stable_charges": [1, 0, -1], "transition_levels": [{"charges": "+1/0", "above_valence_band_eV": 0.82, "below_conduction_band_eV": 0.85}, {"charges": "0/-1", "above_valence_band_eV": 1.14, "below_conduction_band_eV": 0.53}], "formation_energy_with_fermi_level_at_valence_band_top_eV": {"+3": 2.35, "+2": 2.06, "+1": 1.88, "0": 2.7, "-1": 3.83}, "formation_energy_with_fermi_level_in_mid_gap_eV": 2.7, "growth_for_these_energies": {"favours_the_defect": "most", "chemical_potentials_from_elements_at_0_K_eV": {"P": -0.03}, "in_equilibrium_with": ["solid CdP₄ from the Materials Project", "solid GeP from the Materials Project"]}, "opposite_growth": {"chemical_potentials_from_elements_at_0_K_eV": {"P": -0.32}, "in_equilibrium_with": ["elemental Ge", "solid Cd₃P₂ from the Materials Project"], "adds_to_formation_energy_eV": 0.3}, "unpaired_electrons": {"+1": 0, "0": 1, "-1": 0}, "capture_of_a_carrier": {"charge_before": 1, "captures": "electron", "zero_phonon_line_eV": 0.85, "relaxation_energy_eV": 0.81, "mean_phonon_energy_meV": null, "huang_rhys_factor": null, "classical_barrier_to_nonradiative_capture_eV": null, "emission_peak_if_radiative_eV": null, "emission_width_at_300_K_eV": null}}, "ground_state": {"method": "r²SCAN", "program": "our DFT code", "energy_above_hull_meV_per_atom": 0, "magnetic_order": "none"}, "notes_on_the_results": {"notes": ["Charges from +3 to −3 were calculated, in a supercell of 48 atoms whose images lie 10.6 Å apart. There, at one mean-value k-point, away from Γ, VASP relaxed a range of defect structures with PBEsol, and then, with r²SCAN, the best at each charge that the defect held. A relaxation stops, often at its first step in the second functional, once it is predicted to gain under 4 meV more in the first or 8 meV in the second, and that gain is counted. One that runs out of steps may have up to 50 meV left. The size correction (after Kumagai and Oba) uses a static permittivity of 13.2 to 13.3 by axis.", "Aligned by the mean electrostatic potential, HSE06's valence-band top lies 0.26 eV below r²SCAN's, and its conduction-band bottom 0.15 eV above r²SCAN's, whose gap is 1.26 eV with the supercell's settings. Unless it is said below, a deep level stays put while those edges move, so its depth changes by that edge's shift.", "At a charge of −1, it has 1 P at 2.11 Å and 1 Ge at 2.21 Å, and one P atom has moved 0.8 Å away from it. At a charge of 0, with one unpaired electron and 63% of the atoms' spin on two P, it has 1 P at 2.09 Å and 1 Ge at 2.25 Å, and one P atom has moved 0.8 Å away from it. At a charge of +1, it has 2 P at 2.16 to 2.21 Å and 1 Cd at 2.43 Å, and one Cd atom has moved 1.1 Å away from it.", "At a charge of +3 it or the atoms near it can rearrange, but the best such structure that was found misses being stable by 0.48 eV where it comes nearest: it has 4 P at 2.26 to 2.44 Å.", "From its element at 0 K, whatever else that would form, it costs 0.03 eV less.", "At a charge of +1 the defect can capture an electron from the conduction-band bottom, which frees 0.85 eV. The atoms then move, and give 0.81 eV to phonons, so the emission peaks at 0.04 eV. Of that relaxation, 0.02 eV is the correction for the cell's size, mostly for the ions' polarisation beyond it. The motion and its forces are only those within the cell. By the forces that set off that motion, the phonons' mean energy is 11 meV, and so the Huang–Rhys factor is 74. That makes the band 0.22 eV wide at half its height in the cold, and 0.48 eV at 300 K. The two states' parabolas cross 0.00 eV up, which is the classical barrier to capture without light. The atoms can also come to rest in another structure, as the check of that charge shows, and the energy that they give to phonons includes the further fall from there. Any error in HSE06's gap passes into these energies. One pair of parabolas doesn't describe a move with two such ends, so the phonons' energy, the Huang–Rhys factor, the width and the barrier can't be trusted. By these energies so much of what the capture frees goes to phonons that it would hardly give light, so its peak and width are only for information. In our tests in GaN, this method's emission peaks were 0.15 to 0.9 eV too low.", "Its structures include those of a second search, for the crystal's doping limits, which chooses its own starting structures and charges. That search found the best at a charge of +2. Each of those new best structures, as PBEsol had it, was also relaxed at the charges beside its own, which gave no clearly lower state in which the defect holds its charge. Such a structure was kept in place of the first search's only if r²SCAN put it over 0.05 eV lower, both with and without the size correction and the band edges' moves. As a check, the structure that traps the hole was relaxed in r²SCAN without it, at a charge of −1. It ended level with the state that is counted. As a check on the capture, its final charge was relaxed in r²SCAN from the initial charge's structure. It ended in another structure, 0.60 eV above the state that is counted.", "With the Fermi level at the valence-band top, the formation energy is 6.62 eV at a charge of −2 and 8.72 eV at −3. By these runs those charges are never stable, and in a larger cell the defect may not keep them.", "The size correction reaches 1.6 eV, so the energy at a charge of +3 is less sure. Each charge's spin was chosen in PBEsol, at a k-point that splits degenerate levels, so a higher one may be the true one. Only its likeliest places were calculated, so a lower one may have been missed. Only the nearest neighbours are listed, so longer bonds may be left out."]}, "run_times": {"this_property": ["Our DFT code, r²SCAN single point (8 atoms, 75 k-points): 7 s on 4 vCPUs (Intel Xeon).", "Our DFT code, HSE06 single point with band energies (8 atoms, 75 k-points, bands at 3 k-points): 31 s on 16 vCPUs (AMD EPYC).", "Our DFT code, r²SCAN single point with band energies (8 atoms, 5×5×5 k-mesh, bands at 4 k-points): 11 s on 4 vCPUs (Intel Xeon).", "Our DFT code, r²SCAN DFPT Γ-point phonons, permittivity and Born charges with their ground state (8 atoms, 147 k-points, 256-point k-mesh for the field's response in a reduced basis): 2.2 min on 16 vCPUs (AMD EPYC).", "Our DFT code, r²SCAN DFPT permittivity and Born charges with their ground state (8 atoms, 600 k-points, 1,152-point non-uniform k-mesh for the field's response in a reduced basis): 15 min on 16 vCPUs (Intel Xeon).", "pydefect, finite-size charge corrections, 35 runs: 1 to 4 s each on 4 vCPUs, summing to 74 s.", "A calculation may also rest on runs that weren't added for it.", "Its runs, timed or not, include those on the perfect crystal, and any on an element, but not those behind its hull of competing phases."]}}